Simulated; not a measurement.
{"formula": "SiH2S", "space_group": "Pmmn", "property": "relaxed structure and formation energy", "method": {"name": "r²SCAN+rVV10", "program": "dft", "known_error": "On molecular and organic crystals with hydrogen in our tests, none with a Hubbard U, it put 14 formation energies 0.1 eV per atom below their measured enthalpies, and made volumes 5% too small, on average. Its competing phases and elements may have used any of our builds. Put on one zero, their energies agreed within 0.13 meV per atom in nine of ten, but about one magnetic run in fifty ended in another state."}, "notes": ["The hull is built from a list of measured and predicted phases of these elements, in the same method. Most of those were relaxed by a learned potential and then loosely by DFT, which in a few left the potential's cell as it was.", "The formation energy leaves out zero-point energy, which matters with so much hydrogen.", "Our list of phases has no other structure of this formula, so none was compared.", "The gap in r²SCAN+rVV10 is typically 20 to 30% too narrow, by our tests."], "values": {"formation_energy_eV_per_atom": -0.282, "energy_above_hull_meV_per_atom": 17, "cohesive_energy_eV_per_atom": 3.42, "band_gap_eV": 3.57, "gap_is_direct": false, "least_direct_gap_eV": 3.94, "density_g_per_cm3": 1.62, "volume_Å3_per_atom": 15.93, "magnetic_order": "none", "dimensions_of_bonding": 1, "is_polar": false, "nearest_neighbours_Å": {"Si–H": 1.48, "Si–S": 2.14}, "neighbours": {"Si": "2 H at 1.48 Å (110° apart) and 2 S at 2.14 Å (S–Si–S 101°) [SiH₂S₂ tetrahedron, angles 101 to 111°]", "H": "1 Si at 1.48 Å", "S": "2 Si at 2.14 Å (101° apart)"}, "shortest_distances_of_other_pairs_Å": {"Si–Si": 3.31}, "lowest_mixture_of_other_formulas": [{"formula": "Si2H6S", "space_group": "Pbcn", "share_of_atoms": 0.562, "formation_energy_eV_per_atom": -0.135, "structure_is_from": "the Materials Project"}, {"formula": "Si2H2S3", "space_group": "P-42_1c", "share_of_atoms": 0.438, "formation_energy_eV_per_atom": -0.508, "structure_is_from": "Alexandria"}], "energy_above_that_mixture_meV_per_atom": 17}, "structure": {"origin_choice": 2, "cell": {"a": 3.315, "b": 8.171, "c": 4.704}, "sites": [["Si", "2a", 0.25, 0.25, 0.113], ["H", "4e", 0.25, 0.1019, 0.932], ["S", "2b", 0.25, 0.75, 0.5991]], "relaxed_in": "r²SCAN+rVV10", "before_relaxation": {"source": "a calculated one from the Alexandria database", "space_group": "Pmmn", "origin_choice": 2, "cell": {"a": 3.316, "b": 8.707, "c": 5.02}, "sites": [["Si", "2a", 0.25, 0.25, 0.0825], ["H", "4e", 0.25, 0.1098, 0.9119], ["S", "2b", 0.25, 0.75, 0.6455]]}}, "notes_on_the_results": {"notes": ["DFT reaches this structure both by itself and after a learned potential has taken the relaxation's first steps. No distortion of lower symmetry was looked for, except any that an order of spins or orbitals brings, so the crystal may be unstable against one.", "Through its 2 H and 2 S, Si shares corners with 2 Si (Si–S–Si 101°).", "The strongest bonds, judged by their lengths, form chains, and the shortest contact between those is H–H at 2.43 Å. Between atoms other than H it is Si–S at 3.74 Å.", "The formation energy is relative to diamond Si, H₂ molecules and orthorhombic S₈.", "No moments survive from a start with parallel spins.", "The band gap is indirect, from Γ to a point near k = (0.43, 0, 0). The least direct gap lies at a point near k = (0.4, 0, 0). Here k is in the reciprocal axes of the conventional cell."]}, "run_times": {"relaxation_and_ground_state": ["The learned potential PET-MAD, first guess at the structure, which DFT may not use (8 atoms): 10 s on 4 vCPUs (Intel Xeon).", "r²SCAN+rVV10 single point, 2 runs (8 atoms, 60 k-points, spin-polarised): 5 to 6 s each on 4 vCPUs (AMD EPYC).", "r²SCAN+rVV10 relaxation, 5 runs (8 atoms): from 6 s (40 k-points, 7 steps) to 13 s (60 k-points, 13 steps) on 4 vCPUs, summing to 48 s.", "r²SCAN+rVV10 single point with band energies, 3 runs (8 atoms, 105 k-points): from 3 s (bands at 27 k-points) to 21 s (bands at 111 k-points) on 4 vCPUs (AMD EPYC), summing to 29 s.", "Together these used 6.5 vCPU-minutes."]}}